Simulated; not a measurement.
{"formula": "Ba3SiS5", "space_group": "Pnma", "property": "lattice thermal conductivity", "of": {"temperature_K": 300}, "method": {"name": "the phonons' Boltzmann equation with three-phonon, four-phonon and isotope scattering, and wave-like tunnelling between branches, on forces from r²SCAN+rVV10", "program": "The DFT code, phono3py 4.13 and FourPhonon 1.3, with our own scripts for the force constants", "known_error": "In our test of r²SCAN near 300 K on 44 crystals that are bonded in three dimensions, it lay typically 13% above single crystals' measured values and 50% above polycrystals', and one in ten was off by a factor of 2."}, "notes": ["The conductivity is a mean over directions, for the perfect lattice as it is at 0 K, whether or not that survives to this temperature.", "The force constants were fitted to the forces in 40 randomly displaced supercells, with Born charges found by perturbation theory with r²SCAN.", "The strongest bonds set the cubic forces' share, which says little of a loosely held atom.", "The carriers' medians are weighted by the heat that each mode carries, and that of the free path needn't be the product of the other two. These medians follow whichever modes still carry the heat, so more scattering can raise them.", "Branches are counted from the lowest at each wavevector.", "The phonons' mesh has 125 wavevectors, and a listed mode's share of the heat is that of all its equivalent wavevectors together. The modes nearest Γ also stand for the longer waves that the mesh misses, so their shares, and those of the lowest frequencies, depend on the mesh.", "Tunnelling between branches is in the conductivity, and is left out of the shares of the heat and of the medians.", "The grains' walls are taken to scatter every phonon. The values by axis within one grain have the bulk crystal's tunnelling.", "An element's sites are numbered in the order in which the structure lists them.", "Wavevectors q are in the reciprocal axes of the conventional cell.", "The remaining notes are on the crystal's structure and ground state.", "The gap in r²SCAN+rVV10 is typically 20 to 30% too narrow, by our tests."], "values": {"conductivity_W_per_m_K": 1.2, "conductivity_by_axis_W_per_m_K": {"a": 1.1, "b": 1.2, "c": 1.2}, "isotopically_pure_conductivity_W_per_m_K": 1.2, "conductivity_in_100_nm_grains_W_per_m_K": 0.86, "conductivity_by_axis_within_one_100_nm_grain_W_per_m_K": {"a": 0.76, "b": 0.95, "c": 0.87}, "frequency_below_which_heat_is_carried_in_100_nm_grains_cm-1": {"50%": 38, "90%": 100}, "percent_of_heat_by_the_lowest_three_branches_in_100_nm_grains": 69, "lattice_thermal_diffusivity_mm2_per_s": 0.82, "isochoric_heat_capacity_MJ_per_m3_K": 1.4, "heat_carriers": {"median_free_path_nm": 32, "median_speed_km_per_s": 2.2, "median_lifetime_ps": 14, "percent_of_heat_capacity_that_carries_half_the_heat": 0.46}, "frequency_below_which_heat_is_carried_cm-1": {"50%": 33, "90%": 86}, "percent_of_heat_by_frequency_cm-1": {"0 to 40": 70, "40 to 60": 13, "60 to 80": 5, "80 to 100": 5, "100 to 120": 2, "120 to 140": 1, "over 140": 5}, "percent_of_heat_by_branch": {"1": 24, "2": 25, "3": 28, "4": 3, "5": 2, "6": 0, "7 to 108": 17}, "modes_that_carry_the_most_heat": [{"branch": 3, "at": "q = (0, 0, 1/5)", "equivalent_wavevectors": 2, "frequency_cm-1": 32, "speed_km_per_s": 3.8, "lifetime_ps": 26, "percent_of_heat": 5.9}, {"branch": 3, "at": "q = (0, 1/5, 0)", "equivalent_wavevectors": 2, "frequency_cm-1": 34, "speed_km_per_s": 4.4, "lifetime_ps": 22, "percent_of_heat": 5.6}, {"branch": 3, "at": "q = (1/5, 0, 0)", "equivalent_wavevectors": 2, "frequency_cm-1": 23, "speed_km_per_s": 4.1, "lifetime_ps": 35, "percent_of_heat": 5.6}, {"branch": 3, "at": "q = (1/5, 0, 1/5)", "equivalent_wavevectors": 4, "frequency_cm-1": 38, "speed_km_per_s": 3.5, "lifetime_ps": 15, "percent_of_heat": 4.2}, {"branch": 3, "at": "q = (1/5, 1/5, 0)", "equivalent_wavevectors": 4, "frequency_cm-1": 39, "speed_km_per_s": 3.8, "lifetime_ps": 9.9, "percent_of_heat": 3.1}, {"branch": 2, "at": "q = (1/5, 0, 1/5)", "equivalent_wavevectors": 4, "frequency_cm-1": 23, "speed_km_per_s": 2.3, "lifetime_ps": 25, "percent_of_heat": 3.1}, {"branch": 2, "at": "q = (0, 1/5, 1/5)", "equivalent_wavevectors": 4, "frequency_cm-1": 26, "speed_km_per_s": 2.2, "lifetime_ps": 26, "percent_of_heat": 3.0}, {"branch": 2, "at": "q = (1/5, 1/5, 1/5)", "equivalent_wavevectors": 8, "frequency_cm-1": 29, "speed_km_per_s": 2.1, "lifetime_ps": 16, "percent_of_heat": 2.9}], "heat_capacity_weighted_anharmonic_linewidth_percent_of_frequency": 3.0, "cubic_forces_at_classical_thermal_displacements_percent_of_harmonic": 18, "four_phonon_percent_of_heat_carrying_phonons_scattering": 7, "tunnelling_percent_of_conductivity": 15}, "structure": {"cell": {"a": 11.941, "b": 9.478, "c": 8.545}, "sites": [["Ba", "4c", 0.0225, 0.25, 0.1128], ["Ba", "8d", 0.1815, 0.0193, 0.5763], ["Si", "4c", 0.4024, 0.25, 0.8062], ["S", "4c", 0.2266, 0.25, 0.8497], ["S", "4c", 0.2664, 0.25, 0.3178], ["S", "4c", 0.4946, 0.25, 0.0161], ["S", "8d", 0.0554, 0.5644, 0.1851]], "relaxed_in": "r²SCAN+rVV10", "starting_structure": "a measured one from the Crystallography Open Database"}, "ground_state": {"method": "r²SCAN+rVV10", "program": "dft", "energy_above_hull_meV_per_atom": 0, "magnetic_order": "none"}, "notes_on_the_results": {"notes": ["The conductivity would be 6% higher without four-phonon scattering, and unchanged in the relaxation-time approximation.", "Our own correction for the longest sound waves, which phono3py's mesh samples poorly, gives 18% of the conductivity.", "Tunnelling isn't calculated again for the mean values without four-phonon scattering, with one isotope of each element and in grains, but is held at 0.18 W/(m K).", "By the fitted force constants, the lowest optical mode at Γ is 47 cm⁻¹, moving the atoms mostly along c, with 91% of its kinetic energy on Ba (90% on Ba2); and the lowest mode of the waves that double the cell, at q = (1/2, 0, 0), is 30 cm⁻¹, moving the atoms mostly along c, with 74% of its kinetic energy on Ba (54% on Ba2 and 21% on Ba1) and 22% on S. Under 40 cm⁻¹ the fit can be off by tens of cm⁻¹, and can hide a weak instability.", "A separate calculation of its harmonic spectrum, by frozen waves, found no imaginary mode at its own wavevectors."]}, "run_times": {"this_property": ["Drawing of randomly displaced supercells: 3 s on 4 vCPUs (AMD EPYC).", "r²SCAN+rVV10 single point, 44 runs: from 25 s (144 atoms, 2 k-points) to 3.0 min (180 atoms, 2×2×2 k-mesh) on 16 vCPUs, summing to 35 min.", "r²SCAN DFPT permittivity and Born charges with their ground state (36 atoms, 12 k-points, further k-points of its own for the field's response): 47 s on 16 vCPUs (AMD EPYC).", "phono3py and FourPhonon, phonon Boltzmann transport with three-phonon scattering and randomly sampled four-phonon processes, after a fit of force constants to given forces (36 atoms, 125 three-phonon q-points): 3.9 min on 16 vCPUs (AMD EPYC).", "Together these used 10 vCPU-hours."]}}